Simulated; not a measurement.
{"formula": "Nd3Te4", "space_group": "I2_12_12_1", "property": "an insulator's band gap by Slater's half-occupation idea, a semilocal stand-in for GW", "method": {"name": "the DFT-1/2 method, starting from the crystal as relaxed in HSE06", "program": "VASP 6.6.1; Quantum ESPRESSO 7.5 for the free atoms' tabulated potentials", "run_in": "PBEsol-1/2", "in_general": "Ferreira, Marques and Teles's method (2008) adds to PBEsol the change in an atom's potential on losing half an electron, cut off to give the widest gap. It is self-consistent, without spin–orbit coupling. Against Tran and Blaha's measured gaps (2017), ours average 0.3 eV too wide for 32 semiconductors (at worst 1.0), and too narrow for five wide-gap oxides (0.5), seven wide-gap halides (1.0), and copper(I) oxide and halides (0.9). Quantum ESPRESSO's atomic code gives that change in the potential, and VASP the levels. Our own scripts trim the change, add it to the PAW data, choose the shells and radii, and find the band edges.", "caveats": ["Its base functional and its rule for d shells were kept here partly because the alternatives overshot measured gaps further, and this crystal may have been among those compared.", "Our PAW files hold the 4f electrons of Nd in the core, as those of a trivalent ion, so its 4f moments and levels are left out unless a method treats that shell by name."]}, "caution": "Some of these results are doubtful; see the notes after them.", "structure": {"cell": {"a": 9.38, "b": 9.58, "c": 9.589}, "sites": [["Nd", "4a", 0.1258, 0, 0.25], ["Nd", "4b", 0.25, 0.6406, 0], ["Nd", "4c", 0, 0.25, 0.8932], ["Te", "8d", 0.0725, 0.0714, 0.5755], ["Te", "8d", 0.1778, 0.3258, 0.1781]], "relaxed_in": "HSE06", "starting_structure": "a measured one from the Crystallography Open Database"}, "values": {"band_gap_in_PBEsol-1/2_in_eV": 0, "excess_of_the_least_direct_gap_over_the_band_gap_in_PBEsol-1/2_in_eV": null}, "notes_on_the_results": {"notes": ["Band gap in PBEsol-1/2, by VASP, on the structure that HSE06 gave: none, so it is a metal.", "In plain PBEsol, the valence top's projection on the atoms' orbitals is 75% Nd d and 12% Te p. Several sets of shells were tried. Of those that ended with their shells at the top, this one gave the widest gap. Half an electron was taken from Te 5p.", "The radius was scanned on a coarser k-mesh, where plain PBEsol gives no gap, and its bands overlap by at least 1.25 eV. With Te 5p's potential cut off at any of 9 radii from 0.44 to 2.90 Å, there is no gap.", "With the correction, the projection is 76% Nd d and 13% Te p at the valence top, and 88% Nd d at the conduction bottom. Both edges have much Nd d in them. The correction lowers all of a shell's orbitals alike, so the method is unreliable for such a gap.", "Band gap in HSE06 itself, by our DFT code in the ground state: none, so it is a metal."], "on_the_method": {"caveats": ["With the correction, the projection is 76% Nd d and 13% Te p at the valence top, and 88% Nd d at the conduction bottom. Both edges have much Nd d in them. The correction lowers all of a shell's orbitals alike, so the method is unreliable for such a gap."]}}, "run_times": {"this_calculation": ["VASP, PBEsol-1/2 ground state and band-edge search, with the coarser runs that choose the correction (14 atoms, 4×4×4 k-mesh): 15 min on 16 vCPUs (AMD EPYC)."]}}